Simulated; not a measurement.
{"formula": "SrCaCuO2Br2", "space_group": "I4mm", "property": "magnetic ordering temperature, exchange couplings and magnons", "method": {"name": "r²SCAN linear response, with a classical Monte Carlo", "program": "The DFT code and UppASD 6.0.2"}, "notes": ["The spins are turned slightly, with all the electrons free to relax, and the energy is mapped on E = −Σ J e·e over pairs of unit vectors, so a positive J favours parallel spins.", "The response leaves out the U with which the crystal was relaxed.", "The Curie–Weiss temperature is much rougher than an ordering temperature, and can have the wrong sign where couplings compete.", "A coupling's neighbours are the number of such pairs that an atom of its first site has, on average.", "With the same couplings, quantum spins S would have mean-field and Curie–Weiss temperatures (S + 1)/S times as large as these classical ones.", "The remaining notes are on the crystal's structure and ground state.", "In our tests on ten oxides and oxychlorides of divalent Cu, the gap in r²SCAN with a U missed measured ones by 0.4 eV on average, and was from 1.0 too narrow to 0.4 too wide.", "r²SCAN+U+rVV10 can choose the wrong magnetic order, or give one to a crystal that really has none."], "caution": "Some of these results are doubtful; see the notes after them.", "values": {"neel_temperature_K": 221, "mean_field_temperature_K": 443, "curie_weiss_temperature_K": -286, "model_keeps_the_order": true, "magnon_bandwidth_meV": 474, "fastest_magnon_speed_km_per_s": 160, "mean_spins_with_what_they_induce_μB": {"Cu": 0.65}, "chief_couplings": [{"pair": "Cu–Cu", "distance_Å": 3.92, "neighbours": 4, "spins": "opposed", "J_meV": -21.3}, {"pair": "Cu–Cu", "distance_Å": 5.54, "neighbours": 4, "spins": "parallel", "J_meV": 7.5}, {"pair": "Cu–Cu", "distance_Å": 7.83, "neighbours": 4, "spins": "parallel", "J_meV": -2.9}, {"pair": "Cu–Cu", "distance_Å": 8.76, "neighbours": 8, "spins": "opposed", "J_meV": -1.4}]}, "structure": {"cell": {"a": 3.916, "c": 17.185}, "sites": [["Sr", "2a", 0, 0, 0], ["Ca", "2a", 0, 0, 0.186], ["Cu", "2a", 0, 0, 0.6006], ["O", "4b", 0, 0.5, 0.0998], ["Br", "2a", 0, 0, 0.4183], ["Br", "2a", 0, 0, 0.7682]], "relaxed_in": "r²SCAN+U+rVV10 (U = 3 eV on Cu)", "starting_structure": "a calculated one from the Open Quantum Materials Database"}, "ground_state": {"method": "r²SCAN+U+rVV10", "program": "dft", "energy_above_hull_meV_per_atom": 3, "magnetic_order": "antiferromagnetic"}, "notes_on_the_results": {"notes": ["In this calculation it is an insulator.", "All of one atom's couplings add up to: Cu +114 meV. In such a sum each counts as positive where it favours this order. The model fades them out between 7 and 14 Å, and each sum is of the faded ones, though the chief couplings are given whole. In the model, parallel spins lie 94 meV per spin above this order, with the structure held.", "In the model this order is stable against every small turn, so no spiral, canting or other order lies lower.", "In one direction its order has next to no stiffness, since its layers or chains are hardly coupled or since couplings cancel, and a lone layer or chain of such spins never quite orders. So the Monte Carlo's figure is only an estimate: the temperature at which the order spreads across the finite sample that was simulated, or across one of its layers. Whether and where the real crystal orders would depend on its anisotropy and on quantum fluctuations, which are left out.", "The magnons are from linear spin-wave theory without anisotropy. The long waves' speed in the slowest direction couldn't be settled.", "The response is on a k-mesh of 100 points, with a smearing of 0.05 eV.", "On Cu, r²SCAN's magnons are probably too high, as Sr₂CuO₂Cl₂'s are by nearly half."]}, "run_times": {"this_property": ["r²SCAN single point (14 atoms, 75 k-points, spin-polarised, light settings): 51 s on 4 vCPUs (Intel Xeon).", "r²SCAN single point with exchange couplings (14 atoms, 100 k-points, spin-polarised): 3.6 min on 16 vCPUs (Intel Xeon).", "UppASD, classical Heisenberg Monte Carlo temperature scan with the model's ground state and spin waves (2 spins and 84 couplings per cell, supercells of some thousands of spins): 2.3 min on 2 vCPUs (AMD EPYC).", "Together these used 65 vCPU-minutes."]}}